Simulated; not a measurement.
{"formula": "PdAu2F6", "space_group": "P-1", "property": "dielectric response", "method": {"name": "r²SCAN perturbation theory for the field, and r²SCAN+rVV10 finite displacements for the vibrations, at 0 K", "program": "dft", "known_error": "In our tests against measurements, in r²SCAN, electronic permittivities over 5, in transition metals' compounds, were typically 16% too high (12 crystals), and static ones under 20 in those compounds were 13% off (10, mostly measured at room temperature)."}, "notes": ["In our tests on crystals that have gaps under 1.5 eV and no Pb or Bi, the electronic permittivity was up to 40% off.", "The indices and the reflectance, at normal incidence, hold well below the gap and above the vibrations, and the polarisability is by Clausius and Mossotti's relation. A single permittivity is a mean over directions, and the single index and the reflectance follow from the mean electronic permittivity. The principal indices are listed lowest first, and the birefringence is their spread.", "Tensors have x along a and y in the plane of a and b, and a Born tensor is that of the atom at its site's listed position, with a row for each direction of the field. An element's sites are numbered in the structure's order.", "The listed frequencies are harmonic, at Γ and transverse, with each degenerate set given once. Stability away from Γ wasn't calculated.", "The values leave out spin–orbit coupling."], "caution": "Some of these results are doubtful; see the notes after them.", "structure": {"cell": {"a": 4.407, "b": 4.638, "c": 6.352, "alpha": 75.46, "beta": 91.36, "gamma": 90.79}, "sites": [["Pd", "1a", 0, 0, 0], ["Au", "2i", 0.4215, 0.5895, 0.6621], ["F", "2i", 0.0682, 0.3106, 0.7228], ["F", "2i", 0.2401, 0.139, 0.379], ["F", "2i", 0.3252, 0.7474, 0.9416]], "relaxed_in": "r²SCAN+rVV10", "starting_structure": "a calculated one from the Alexandria database"}, "values": {"static_permittivity": 8.34, "electronic_permittivity": 6.33, "ionic_permittivity": 2.01, "refractive_index": 2.52, "principal_refractive_indices": [1.824, 2.319, 3.208], "birefringence": 1.384, "reflectance_below_the_gap": 0.186, "electronic_polarisability_Å3_per_formula_unit": 19.2, "static_permittivity_tensor": [[6.95, -1.39, -3.48], [-1.39, 8.6, 3.03], [-3.48, 3.03, 9.47]], "electronic_permittivity_tensor": [[5.26, -0.71, -2.61], [-0.71, 6.41, 2.11], [-2.61, 2.11, 7.32]], "born_charges_e": [{"site": "Pd", "mean": 1.93, "tensor": [[1.94, -0.54, -0.31], [-0.84, 2.17, -0.69], [-0.63, -0.1, 1.68]]}, {"site": "Au", "mean": 2.35, "tensor": [[2.36, 0.45, -0.75], [0.82, 2.48, 0.6], [-0.72, 0.53, 2.21]]}, {"site": "F1", "mean": -0.94, "tensor": [[-1.09, -0.63, 0.43], [-0.56, -0.78, 0.51], [0.49, 0.67, -0.95]]}, {"site": "F2", "mean": -0.9, "tensor": [[-1.05, -0.41, -0.1], [-0.74, -1.29, 0.22], [-0.14, -0.03, -0.36]]}, {"site": "F3", "mean": -1.47, "tensor": [[-1.19, 0.86, 0.57], [0.91, -1.5, -0.98], [0.7, -1.12, -1.73]]}], "infrared_active_frequencies_cm-1": [89, 121, 151, 169, 192, 218, 231, 324, 415, 495, 535, 577], "permittivity_that_each_adds": [0.02, 0.01, 0.37, 0.11, 0.06, 0.14, 0.02, 0.31, 0.06, 0.52, 0.19, 0.19], "other_optical_frequencies_cm-1": [53, 85, 126, 162, 192, 199, 236, 301, 359, 484, 533, 588], "highest_polar_longitudinal_frequency_cm-1": 616}, "ground_state": {"method": "r²SCAN+rVV10", "program": "dft", "energy_above_hull_meV_per_atom": 50, "magnetic_order": "none"}, "notes_on_the_results": {"notes": ["Light that passes straight through the layers has indices of 2.273 and 3.188, which differ by 0.915. The least direct gap is only 0.60 eV in r²SCAN+rVV10, whose gaps are usually too narrow, so the electronic permittivity and the figures that grow with it may be too large. In our tests r²SCAN's ε∞ was 7% above measurement in GaAs, but 29% in Cu₂O, whose band edge has d states.", "For a field straight across the layers the static permittivity is 4.52. Of the 2.01 that the ions add to the mean permittivity, 0.52 comes from the vibration at 495 cm⁻¹ (kinetic energy 76% F and 24% Pd), 0.37 from that at 151 cm⁻¹ (43% Pd, 38% F and 20% Au) and 0.31 from that at 324 cm⁻¹ (89% F). The polar vibrations' mean frequency, weighted by what each adds and taken over inverse squares, is 249 cm⁻¹. That leaves out those under 151 cm⁻¹, which together add only 0.03.", "The lowest optical vibration's kinetic energy is 61% F and 39% Au, and the highest one's 89% F and 11% Au.", "The structure's symmetry forbids piezoelectricity.", "The remaining notes are on the crystal's structure and ground state.", "In r²SCAN+rVV10, a gap as narrow as this crystal's is often half the real one, or less."]}, "run_times": {"this_property": ["r²SCAN+rVV10 finite-difference Γ-point phonons with their ground state (9 atoms, 288 k-points): 5.2 min on 16 vCPUs (Intel Xeon).", "r²SCAN DFPT permittivity and Born charges with their ground state (9 atoms, 288 k-points, further k-points of its own for the field's response): 3.0 min on 16 vCPUs (Intel Xeon).", "Together these used 2.2 vCPU-hours."]}}